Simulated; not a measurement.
{"formula": "Ce15B8N25", "space_group": "R-3c", "property": "a calculation that gave no result", "of": "relaxed structure and ground state", "method": {"name": "r²SCANh", "program": "dft", "in_general": "The crystal is relaxed with density functional theory in a plane-wave PAW code, using r²SCANh, a hybrid of r²SCAN with a tenth of exact exchange, with spin. DFT starts from a learned potential's guess (PET-MAD or PET-OMat) where that lies near the starting structure, and from the starting structure too where the guess goes far. A few collinear magnetic orders are tried wherever a moment survives, and the relaxation keeps the starting symmetry unless such an order lowers it. All this is at 0 K, for perfectly ordered crystals, without zero-point energy, spin–orbit coupling, a Hubbard U or long-range dispersion forces. Here r²SCAN relaxes each crystal first and searches its magnetic orders. r²SCANh then relaxes it again on a coarser k-mesh, and its energy is corrected to the usual mesh by the change that r²SCAN shows between the two. That leaves an error of about 2 meV per atom in an insulator, and up to 20 in a metal. Where both functionals give a crystal no moments and a gap of over 0.15 eV, and r²SCAN shows that the coarser mesh displaces its structure, that is corrected in the same way."}, "notes": ["Its times may leave out other runs that it had begun."], "structure": {"relaxed_in": null, "starting_structure": "a measured one from the Crystallography Open Database", "before_relaxation": {"space_group": "R-3c", "cell": {"a": 14.5, "c": 21.155}, "sites": [["Ce", "18e", 0.1494, 0, 0.25], ["Ce", "36f", 0.0018, 0.2597, 0.8373], ["Ce", "36f", 0.0161, 0.158, 0.0719], ["B", "12c", 0, 0, 0.165], ["B", "36f", 0.029, 0.469, 0.626], ["N", "6b", 0, 0, 0], ["N", "36f", 0.003, 0.207, 0.957], ["N", "36f", 0.0077, 0.4833, 0.4203], ["N", "36f", 0.0147, 0.1063, 0.8333], ["N", "36f", 0.044, 0.453, 0.821]]}}, "notes_on_the_results": {"notes": ["It was stopped before it finished."]}, "run_times": {"this_calculation": ["The learned potential PET-MAD, first guess at the structure, which DFT may not use (96 atoms): 20 s on 4 vCPUs (AMD EPYC).", "r²SCAN single point, 27 runs (96 atoms): from 1.9 min (4 k-points, spin-polarised) to 69 min (72 k-points, spin-polarised) on 16 vCPUs, summing to 6.7 h.", "r²SCAN single point, 128 runs (96 atoms, spin-polarised): from 3.6 min to 3.3 h (both of those: 32 k-points, light settings) on 32 vCPUs, summing to 186 h.", "r²SCAN relaxation, 2 runs (96 atoms, 50 k-points): 12 min (8 steps) and 2.8 h (spin-polarised, 9 steps) on 16 vCPUs.", "r²SCAN relaxation (96 atoms, 50 k-points, spin-polarised, 12 steps): 8.9 h on 32 vCPUs (AMD EPYC).", "r²SCAN single point, with its SCF unconverged, 136 runs (96 atoms, spin-polarised): from 7.8 min (3×3×3 k-mesh) to 2.4 h (32 k-points, light settings) on 16 vCPUs, summing to 89 h.", "r²SCAN single point, with its SCF unconverged, 4 runs (96 atoms, 108 k-points, spin-polarised): 2.6 to 4.1 h each on 32 vCPUs, summing to 13 h.", "r²SCAN relaxation, with its SCF unconverged, 3 runs (96 atoms, 50 k-points, spin-polarised): 31 min to 1.9 h each on 16 vCPUs (AMD EPYC), summing to 4.0 h.", "r²SCAN relaxation, out of memory (96 atoms, 50 k-points, spin-polarised): 6 s on 32 vCPUs (Intel Xeon).", "r²SCAN single point, out of memory, 2 runs (96 atoms, 108 k-points, spin-polarised): 5 s each on 32 vCPUs (Intel Xeon).", "r²SCAN+U single point, 3 runs (96 atoms): from 8.5 min (32 k-points, light settings) to 39 min (32 k-points, spin-polarised, light settings) on 16 vCPUs (Intel Xeon), summing to 70 min.", "r²SCAN+U single point, 9 runs (96 atoms, spin-polarised): from 23 min to 4.2 h (both of those: 32 k-points, light settings) on 32 vCPUs, summing to 18 h.", "r²SCAN+U search for the lowest filling of the orbitals (96 atoms, 4 k-points, spin-polarised, light settings): 24 min on 32 vCPUs (AMD EPYC).", "r²SCAN+U single point, with its SCF unconverged, 5 runs (96 atoms, spin-polarised): from 28 min (3×3×3 k-mesh) to 1.8 h (32 k-points, light settings) on 16 vCPUs, summing to 5.4 h.", "r²SCAN+U single point, with its SCF unconverged, 10 runs (96 atoms, spin-polarised): from 28 min to 93 min (both of those: 32 k-points, light settings) on 32 vCPUs, summing to 9.8 h.", "r²SCAN+U single point, out of memory, 4 runs (96 atoms, spin-polarised): from 3 s (32 k-points, light settings) to 25 s (108 k-points) on 32 vCPUs, summing to 35 s.", "PBEsol+U single point, with its SCF unconverged, 2 runs (96 atoms, 4 k-points, spin-polarised): 78 to 81 min each on 16 vCPUs.", "r²SCANh single point, with its SCF unconverged, 4 runs (96 atoms, 4 k-points, spin-polarised): 15 to 42 min each on 32 vCPUs (Intel Xeon), summing to 2.0 h.", "PBEsol+U single point (96 atoms, 4 k-points, spin-polarised): 15 min on 16 vCPUs (AMD EPYC).", "PBEsol+U single point (96 atoms, 4 k-points, spin-polarised): 58 min on 32 vCPUs (AMD EPYC).", "r²SCANh single point, 2 runs (96 atoms, 4 k-points, spin-polarised): 46 to 58 min each on 32 vCPUs.", "PBEsol+U search for the lowest filling of the orbitals, with its SCF unconverged, 2 runs (96 atoms, 4 k-points, spin-polarised, light settings): 11 min each on 4 vCPUs (Intel Xeon).", "r²SCANh relaxation (96 atoms, 4 k-points, spin-polarised, 8 steps): 3.6 h on 32 vCPUs (Intel Xeon).", "Together these used 9652 vCPU-hours."]}}